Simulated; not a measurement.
{"step": "MoOCl4* → MoOCl3* + Cl*", "covered_by": "Si*, 12 in the cell, or 10.7 a nm²", "face": "Mo(110)", "about": "Part of a network of reactions for the thermal atomic layer deposition of Mo on itself. The slab was cut from the crystal at rev-vdW-DF2's lattice (a = 3.149 Å), and is 6.7 Å thick, with its lowest 50% of atoms held. In rev-vdW-DF2's tests of this slab with Cl, CO and an adatom, a finer k-mesh than the energies' moved an energy of adsorption by up to 0.03 eV (1.5%), a wider cell (where the site was the same) by 0.02 eV (0.8%), and more held layers by 0.02 eV (0.9%), where the percentages are of those energies' mean size. ", "method": "Plane-wave PAW DFT in our DFT code. rev-vdW-DF2 made the structures and vibrations, from starts that learned potentials proposed, and r²SCAN+rVV10, optB88-vdW and RPBE are single points on those structures. optB88-vdW is close kin to rev-vdW-DF2, so their agreement shows little. RPBE has no dispersion, so it binds large fragments too weakly, to the slab and to each other. A star marks what is adsorbed. Energies are electronic, with no zero-point energy unless they say so. PET-MAD ran with D3 dispersion. The slab is Mo64, with its lowest 32 atoms held, in a cell of 1.12 nm² by 27.5 Å, with a dipole correction. Its k-mesh is 2×2 shifted for structures and 3×3 for energies, which are extrapolated from a Gaussian smearing of 0.2 eV. Each energy had a search for lower electronic states. rev-vdW-DF2's also tested for a magnet, and the other methods have spin only where it found one. In a bond or a structure the slab's atoms are marked (s) and the layer's (l), and z is from the slab's highest atom under the layer alone. Atoms count as bonded within 1.22 times the sum of their covalent radii plus 0.1 Å, and hollows of different stacking aren't told apart. Wavenumbers are with the slab held still, so by the reduced mass the stretch of a bond to one of its atoms is too low, by up to about half where that atom is much the lighter. The layer is held still too, so the stretch of a heavy atom's bond to one of its light atoms can be several times too low. The layer serves as the surface. Its atoms stay near their places in the lowest arrangement found in which all touch the slab, and none of the slab's moves by over about 1.8 Å. Each energy is taken against that layer alone. Whatever the equation names is added to the whole layer. Whether such a layer would form, or last at a process's temperature, isn't tested here. Each reactant and product is at its lowest found, in a cell of its own with the whole layer.", "the_layer_alone_in_rev-vdW-DF2": {"copies_by_their_bonds": {"Si to 4 Mo": 8, "Si to 3 Mo": 4}, "contacts_of_bonding_length_between_copies": {"Si–Si": 12}}, "search": "The learned potential PET-MAD began 18 scans and 40 guesses with the bonds half made, and refined the lowest. DFT tried 3 of its lowest paths, and a lower one may exist. Moves between sites are taken to be faster than the step.", "known_errors": ["Against 15 barriers of small molecules on Ru, Rh, Ir and NiAl, derived from measurements (three are those of functionals that match molecular beams, one of them RPBE), the mean absolute error was 0.41 eV (46% of the mean size) in rev-vdW-DF2, 0.50 (55%) in r²SCAN+rVV10, 0.35 (39%) in optB88-vdW and 0.16 (18%) in RPBE. On average rev-vdW-DF2 put the 7 from the gas 0.56 eV (77%) too low, the 5 splittings on the surface 0.29 eV (31%) too low and the 3 recombinations 0.28 eV (22%) too high. In rev-vdW-DF2, 29 differences between them of over 0.2 eV (0.87 on average) were 58% off, and 86% had the right sign. So rev-vdW-DF2 missed our pass mark (0.2 eV and 25%, with differences under 50% off and 85% right in sign). RPBE met it. Trends between faces are barely tested. No measured case had a halogen, a precursor or a large ligand, or was on Mo or a silicide.", "In all 26 whole reactions that were checked against tabulated enthalpies (of metal halides, carbonyls and RuO₄), all four methods put the way from the gaseous precursor to the film too far uphill, by a mean 1.6 to 1.9 eV a molecule (47% to 57% of the mean size). Their spread doesn't show this error, and how it's shared among the steps is unknown.", "That check is of clean faces. Among spectators only two values were checked, water's binding among O on Ru and CO's barrier to burning among O on Rh (with 0.44 of a layer, against the measured 0.5), and the mean absolute error was 0.18 eV (20% of the mean size) in rev-vdW-DF2, 0.33 (37%) in r²SCAN+rVV10, 0.18 (21%) in optB88-vdW and 0.27 (30%) in RPBE. These are too few for a pass.", "A lower arrangement may exist. A fragment that is no step's reactant has seldom had such a start.", "Of 161 random states and tops on covered faces, a search twice as long from another seed found one lower by over 0.1 eV for 29 (18%), by 1.12 eV at most, and only a higher one for 25. It found one for 1 of the 2 that had none.", "In 14 random cases with no spin in the narrower cells, VASP's r²SCAN+rVV10 gave the saddles' heights over their two ends within 0.008 eV of this program's on average (1.0% of their mean size), and 0.04 eV at worst."], "outcome": "The top is a saddle that was converged on DFT's forces, with a negative curvature along its mode. DFT relaxations from its two sides gave the structures before and after it. Those could stop at 0.05 eV/Å, so either may be a shelf and no true minimum.", "top_above_the_reactants_eV": {"covered": {"rev-vdW-DF2": 0.27, "r²SCAN+rVV10": 0.12, "optB88-vdW": 0.3, "RPBE": 0.28, "range": "0.18 eV, 74% of their mean size (0.18 eV without RPBE)"}, "clean": {"rev-vdW-DF2": 0.0, "r²SCAN+rVV10": 0.0, "optB88-vdW": 0.0, "RPBE": 0.0}}, "top_above_the_free_molecule_eV": {"covered": {"rev-vdW-DF2": -2.29, "r²SCAN+rVV10": -3.14, "optB88-vdW": -2.37, "RPBE": -1.04, "range": "2.10 eV, 95% of their mean size (0.85 eV without RPBE)", "signs": "agree"}, "clean": {"rev-vdW-DF2": -6.07, "r²SCAN+rVV10": -6.8, "optB88-vdW": -5.98, "RPBE": -3.89}}, "rise_of_the_top_from_the_clean_face_eV": {"rev-vdW-DF2": 3.79, "r²SCAN+rVV10": 3.66, "optB88-vdW": 3.62, "RPBE": 2.85, "range": "0.94 eV, 27% of their mean size (0.17 eV without RPBE)", "signs": "agree"}, "rates": {"about": "By transition-state theory, at kT/h over the highest in free energy of the top and the two sides, with no tunnelling, diffusion or count of equivalent paths. Where two fragments meet, a constant is per site, and is to be multiplied by both coverages. The adsorbate's atoms vibrate harmonically on a rigid slab, with imaginary modes and those under 50 cm⁻¹ raised to that, which understates the entropy of what is loosely bound. They leave out the layer's own vibrations and the entropy of its arrangements. The products apart have no energy here, so no rise to them is counted.", "°C": [200, 300, 400], "forward": {"rev-vdW-DF2_zero_point_change_to_the_top_eV": -0.01, "rev-vdW-DF2_prefactor_over_the_top_at_300_°C_per_s": "1.2e+12", "log10_rate_constant_per_s": {"rev-vdW-DF2": [9.3, 9.8, 10.1], "r²SCAN+rVV10": [10.9, 11.1, 11.2], "optB88-vdW": [9.0, 9.5, 9.9], "RPBE": [9.2, 9.7, 10.1], "range": [1.9, 1.6, 1.3], "range_without_RPBE": [1.9, 1.6, 1.3]}}, "from_the_gas": {"about": "Of an ideal gas that is trapped at every collision, and then either leaves or takes this step, on 15 sites a nm².", "collisions_per_site_and_s_at_10_Pa": [5100.0, 4600.0, 4300.0], "log10_chance_per_collision": {"rev-vdW-DF2": [0.0, 0.0, 0.0], "r²SCAN+rVV10": [0.0, 0.0, 0.0], "optB88-vdW": [0.0, 0.0, 0.0], "RPBE": [0.0, 0.0, 0.0], "range": [0.0, 0.0, 0.0], "range_without_RPBE": [0.0, 0.0, 0.0]}}}, "in_rev-vdW-DF2": {"apart": {"MoOCl4*": "Mo to 1 Si; Cl to 1 Si; O to 1 Si", "MoOCl3*": "Mo to 3 Mo and 3 Si; Cl to 1 Si (×2); O to 2 Mo and 1 Si"}, "along_the_path": {"before": {"eV_against_the_top_on_the_structures_mesh": -0.07, "parting_Mo1–Cl5_Å": 2.57, "bonded": "Mo to 1 Si; Cl to 1 Si (×2); O to 1 Si"}, "top": {"eV_against_the_top_on_the_structures_mesh": 0.0, "parting_Mo1–Cl5_Å": 2.99, "bonded": "Mo to 1 Si; Cl to 1 Si (×2); O to 1 Si"}, "after": {"eV_against_the_top_on_the_structures_mesh": -0.52, "parting_Mo1–Cl5_Å": 3.38, "bonded": "Mo to 2 Si; Cl to 1 Si (×2); O to 1 Si"}}, "at_the_top": {"bonds_to_the_slab_Å": {"Mo1–Si(l)": [2.59], "Cl3–Si(l)": [2.24], "Cl5–Si(l)": [2.12], "O6–Si(l)": [1.62]}, "own_bonds_Å": {"Mo1–Cl2": 2.3, "Mo1–Cl3": 2.47, "Mo1–Cl4": 2.29, "Mo1–Cl5": 2.99, "Mo1–O6": 1.99}, "bader_charge_e": -2.02, "bader_charges_e": {"Mo1": 1.6, "Cl2": -0.49, "Cl3": -0.61, "Cl4": -0.46, "Cl5": -0.7, "O6": -1.37}, "work_function_eV": {"the_layer_alone": 5.19, "with_it": 5.54}, "moment_of_the_cell_μB": 1.94, "wavenumbers_cm-1": "46i 33 61 63 71 83 97 111 132 135 207 214 249 302 325 362 377 707", "structure_Å": "Mo1 0.00 0.00 4.36; Cl2 -0.11 2.16 5.15; Cl3 2.40 0.47 4.01; Cl4 -0.97 -1.24 6.02; Cl5 -2.93 0.41 3.89; O6 0.52 -1.66 3.38; Si(l) -0.32 0.88 1.95; Si(l) 2.69 0.49 1.79; Si(l) -2.94 0.49 1.77; Si(l) 0.75 -2.01 1.81"}}, "notes": ["On the clean face, the saddle's mode hardly changes the reacting Mo–Cl distance, so it's mainly another motion, such as a turn, a slide or an approach to the slab."], "doubts": ["Some of these results are doubtful; see the notes after them."], "notes_on_the_results": {"doubts": ["MoOCl4* moves an atom of the slab or the layer by 0.83 Å, so it doesn't simply lie on the face as that was cut.", "In rev-vdW-DF2 2 of 6 starts of MoOCl4* didn't stay as they were. The lowest of those became MoOCl2* + 2 Cl*, 0.93 eV below the given state, which may be short-lived.", "On PET-MAD 23 of 112 starts of MoOCl4* broke up, so it may split as it lands. Its state is only the lowest that stayed whole.", "In MoOCl4* one Mo–Cl bond is 2.85 Å, against another's 2.26, so that ligand has nearly left.", "In rev-vdW-DF2 2 of 4 starts of MoOCl4* on the clean face didn't stay as they were. The lowest of those became MoOCl2* + 2 Cl*, 1.17 eV below the given state, which may be short-lived.", "On PET-MAD 63 of 64 starts of MoOCl4* on the clean face broke up, so it may split as it lands. Its state is only the lowest that stayed whole.", "MoOCl3* moves an atom of the slab or the layer by 0.96 Å, so it doesn't simply lie on the face as that was cut.", "In rev-vdW-DF2 1 of 5 starts of MoOCl3* on the clean face didn't stay as they were. The lowest of those became MoOCl2* + Cl*, 0.23 eV below the given state, which may be short-lived.", "On PET-MAD 60 of 64 starts of MoOCl3* on the clean face broke up, so it may split as it lands. Its state is only the lowest that stayed whole."]}, "run_times": ["a search for a fragment's layers with the learned potential PET-MAD (89 atoms): 1,412 s on 16 vCPUs (AMD EPYC).", "anneals by molecular dynamics, and relaxations with a learned potential, and not DFT (76 atoms): 113 s on one shared H100.", "relaxations with a learned potential, and not DFT (76 atoms): 1 s on one shared H100.", "rev-vdW-DF2 relaxation of a slab in our DFT code, 5 runs (76 atoms): 47 to 66 s each on 16 vCPUs (AMD EPYC, Intel Xeon).", "rev-vdW-DF2 single point on a slab in our DFT code, with a search for lower electronic states, 4 runs (76 to 82 atoms): 39 to 385 s each on 16 vCPUs (AMD EPYC).", "a search for a fragment's poses with the learned potential PET-MAD (82 atoms): 1,279 s on 16 vCPUs (Intel Xeon).", "a search for a step's saddles with the learned potential PET-MAD (82 atoms): 988 s on 16 vCPUs (AMD EPYC).", "rev-vdW-DF2 search for a saddle and its ends in our DFT code, with the learned potential PET-MAD choosing the steps (82 atoms): 4,903 s on 16 vCPUs (AMD EPYC).", "r²SCAN+rVV10 single point on a slab in our DFT code, with a search for lower electronic states, 2 runs (76 to 82 atoms): 149 to 649 s each on 16 vCPUs (AMD EPYC).", "optB88-vdW single point on a slab in our DFT code, with a search for lower electronic states, 2 runs (76 to 82 atoms): 47 to 811 s each on 16 vCPUs (AMD EPYC, Intel Xeon).", "RPBE single point on a slab in our DFT code, with a search for lower electronic states, 2 runs (76 to 82 atoms): 33 to 358 s each on 16 vCPUs (AMD EPYC, Intel Xeon).", "rev-vdW-DF2 force constants of an adsorbate by finite differences in our DFT code (82 atoms): 1,484 s on 16 vCPUs (Intel Xeon)."]}